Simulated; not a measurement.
{"formula": "SrYO(BO3)", "space_group": "Pnma", "property": "Seebeck coefficient against doping and temperature", "of": {"carriers": "holes"}, "method": {"name": "Boltzmann equation at a constant relaxation time, on r²SCAN's bands with spin–orbit coupling", "program": "The DFT code and BoltzTraP2 26.3.1", "known_error": "In our only tests with gaps over 1 eV in r²SCAN, on three oxides and TiCoSb, whose gaps reach 2.2 eV, it fell short of all 14 measured coefficients, typically by a third. Our checks add no k-points between the lines that a note describes, so a value can occasionally be off by several times what they show, above all where many bands cross near an edge, as in a supercell."}, "notes": ["Each mass is that of one parabolic band with as many holes and the same conductivity or Seebeck coefficient.", "The values without an axis are for grains of all orientations side by side.", "While one sign of carrier conducts, the coefficient depends on how the relaxation time changes with energy, and not on its length. The second set of values has scattering in proportion to the density of states, which in doped crystals missed measurements by more, nearly always falling short, and sometimes had the wrong sign.", "Doping only moves the Fermi level in the static crystal's bands, which is crude at 10²¹ per cm³. Phonon drag and polarons are left out, and whether the crystal can be so doped or so heated isn't calculated.", "The remaining notes are on the crystal's structure and ground state.", "The gap in r²SCAN is typically 20 to 30% too narrow, by our tests."], "caution": "Some of these results are doubtful; see the notes after them.", "values": {"net_doping_per_cm3": [1e+18, 1e+19, 1e+20, 1e+21], "seebeck_coefficient_microvolt_per_K": {"300 K": [720, 522, 324, 136], "600 K": [785, 587, 389, 192], "900 K": [822, 623, 425, 228]}, "seebeck_coefficient_with_scattering_by_density_of_states_microvolt_per_K": {"300 K": [686, 488, 292, 111], "600 K": [753, 555, 357, 160], "900 K": [793, 595, 396, 199]}, "seebeck_coefficient_by_axis_microvolt_per_K": {"a": {"300 K": [699, 501, 306, 147], "600 K": [836, 638, 441, null], "900 K": [null, null, null, null]}, "b": {"300 K": [730, 531, 334, 142], "600 K": [795, 597, 399, 203], "900 K": [833, 635, 436, 239]}, "c": {"300 K": [721, 522, 325, 133], "600 K": [776, 578, 380, 181], "900 K": [807, 609, 410, 211]}}, "conductivity_over_relaxation_time_1e18_per_ohm_m_s": {"300 K": [0.0071, 0.071, 0.7, 6.4], "600 K": [0.0053, 0.053, 0.53, 4.9], "900 K": [0.004, 0.04, 0.4, 3.7]}, "conductivity_over_relaxation_time_by_axis_1e18_per_ohm_m_s": {"a": {"300 K": [0.0018, 0.018, 0.18, 1.4], "600 K": [0.0016, 0.016, 0.16, null], "900 K": [null, null, null, null]}, "b": {"300 K": [0.0033, 0.033, 0.33, 3.2], "600 K": [0.0027, 0.027, 0.27, 2.5], "900 K": [0.0021, 0.021, 0.21, 2.0]}, "c": {"300 K": [0.016, 0.16, 1.6, 15], "600 K": [0.012, 0.12, 1.2, 11], "900 K": [0.0083, 0.083, 0.83, 7.6]}}, "fermi_level_below_the_valence_band_top_eV": {"300 K": [-0.16, -0.1, -0.04, 0.04], "600 K": [-0.37, -0.25, -0.13, 0.0], "900 K": [-0.6, -0.43, -0.25, -0.06]}, "conductivity_mass_in_electron_masses": {"300 K": [4.0, 4.0, 4.0, 4.4], "600 K": [5.3, 5.3, 5.3, 5.8], "900 K": [7.0, 7.0, 7.1, 7.6]}, "seebeck_mass_in_electron_masses": {"300 K": [5.8, 5.8, 5.7, 5.3], "600 K": [4.8, 4.8, 4.8, 4.5], "900 K": [4.2, 4.2, 4.2, 4.1]}, "highest_power_factor_over_relaxation_time_1e10_W_per_m_K2_s": {"300 K": 12, "600 K": 18, "900 K": 19}, "doping_at_that_power_factor_per_cm3": {"300 K": 7e+20, "600 K": 1e+21, "900 K": 1e+21}, "seebeck_coefficient_at_that_power_factor_microvolt_per_K": {"300 K": 168, "600 K": 192, "900 K": 228}, "gap_of_these_bands_eV": 4.8}, "structure": {"cell": {"a": 10.925, "b": 3.643, "c": 9.628}, "sites": [["Sr", "4c", 0.0843, 0.25, 0.1561], ["Y", "4c", 0.1097, 0.25, 0.5828], ["B", "4c", 0.2059, 0.25, 0.8645], ["O", "4c", 0.0019, 0.25, 0.3855], ["O", "4c", 0.0786, 0.25, 0.8605], ["O", "4c", 0.2655, 0.25, 0.9907], ["O", "4c", 0.2701, 0.25, 0.7406]], "relaxed_in": "r²SCAN", "starting_structure": "a guess, made by putting other elements into another crystal's structure, and relaxing or resizing it with learned potentials"}, "ground_state": {"method": "r²SCAN", "program": "dft", "energy_above_hull_meV_per_atom": 0, "magnetic_order": "none"}, "notes_on_the_results": {"notes": ["The bands have a gap of 4.80 eV, against a gap of 4.80 eV without spin–orbit coupling.", "Within 0.3 eV of their top, the valence bands have maxima at Γ (one valley, shared by 2 bands), at the zone-boundary point k = (0, 0.5, 0) (one valley, 0.15 eV lower), at the zone-boundary point k = (0.5, 0.5, 0) (one valley, shared by 2 bands, 0.22 eV lower) and at a point near k = (0.14, 0.3, 0) (2 valleys, 0.22 eV lower). Here k is in the reciprocal axes of the conventional cell. Valleys with a barrier of under 15 meV between them count as one. Where two bands cross, the interpolation can make the crossing look like a valley.", "The sums count the calculated bands' states within 1.2 eV of the band edges, with BoltzTraP2's limit on the Fermi function's argument (fd._FD_XMAX) set to 60. For the second set, our script finds the mean squared velocity at each energy in bins of 0.005 meV, on up to eight randomly shifted k-meshes.", "BoltzTraP2 interpolated the bands from 495 k-points that symmetry leaves distinct, and misses further points near the edges by about 1 meV. The crystal's lattice planes lie up to 10.9 Å apart, so each k-point near a band edge was put on a line of 16 across the zone, at right angles to those planes. As a check, the sums were repeated with lines of half as many, and with a Fourier series that is smoother from one line to the next, each time with other random shifts. That changes the given tables of Seebeck coefficients and conductivities by 5% or less, with a coefficient's size taken as at least 86 μV/K and at most 500. Any that it changes by over 5%, or doesn't give, is null, as is an axis's coefficient wherever its conductivity is. So is any mass or power factor that rests on one, or itself changes by over 10%, or whose best doping isn't settled.", "The highest power factor is sought among the dopings of 10¹⁷ to 10²¹ per cm³ that give the coefficient the carriers' own sign, and leave the Fermi level within 0.5 eV of the gap. At 600 and 900 K it is still rising at one of those limits."]}, "run_times": {"this_property": ["r²SCAN+SOC single point with band energies, 3 runs (28 atoms, 32 k-points): from 26 s (bands at 28 k-points) to 50 s (bands at 73 k-points) on 16 vCPUs (AMD EPYC), summing to 1.9 min.", "r²SCAN+SOC single point with band energies, 2 runs (28 atoms, 32 k-points, bands at 192 k-points): 4.4 to 7.0 min each on 16 vCPUs (Intel Xeon).", "BoltzTraP2, band interpolation and Boltzmann transport, 3 runs (28 atoms, 22 bands): from 43 s (267 irreducible k-points) to 47 s (495 irreducible k-points) on 4 vCPUs (Intel Xeon), summing to 2.2 min.", "BoltzTraP2, band interpolation and search for valleys (28 atoms, 22 bands, 117 irreducible k-points): 2 s on 4 vCPUs (AMD EPYC).", "Together these used 3.7 vCPU-hours."]}}